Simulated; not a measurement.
{"formula": "Ho3(SeO3)4F", "space_group": "P6_3mc", "property": "electric field gradients and quadrupole couplings", "method": {"name": "r²SCAN", "program": "our DFT code", "known_error": "In our tests on 74 crystals, 83 quadrupole couplings of various elements lay typically 10% from the measured ones, and within 25% four times in five, though small ones can be far off."}, "notes": ["The gradients are for atoms at rest. Vzz is the tensor's principal value of largest size. A coupling is the size of eQVzz/h, for the isotope's tabulated quadrupole moment Q (Stone, IAEA, INDC(NDS)-0833, 2021). A site's number counts its element's sites in the structure's order.", "Any hyperfine field from the 4f moments of Ho is left out.", "The remaining notes are on the crystal's structure and ground state.", "Ho is calculated as trivalent, with its 4f electrons held in the core, so their moment and levels are left out. Its PAW file is pslibrary's, regenerated with an added f projector that was set by agreement with VASP.", "The gap in r²SCAN is usually too narrow, but the 4f levels that are left out, above all Pr's and Tb's, can really lie inside a wide gap, and make the real one narrower still."], "structure": {"cell": {"a": 10.316, "c": 6.732}, "sites": [["Ho", "6c", 0.4616, 0.5384, 0], ["Se", "2b", "1/3", "2/3", 0.4367], ["Se", "6c", 0.1551, 0.8449, 0.7702], ["O", "6c", 0.1843, 0.8157, 0.0103], ["O", "6c", 0.4188, 0.5812, 0.3223], ["O", "12d", 0.0809, 0.4163, 0.6967], ["F", "2b", "1/3", "2/3", 0.9509]], "relaxed_in": "r²SCAN", "starting_structure": "a calculated one from the Materials Project"}, "values": {"sites": {"Ho": {"Vzz_1e21_V_per_m2": null}, "Se1": {"Vzz_1e21_V_per_m2": -37.4, "asymmetry": 0.0}, "Se2": {"Vzz_1e21_V_per_m2": -36.1, "asymmetry": 0.03}, "O1": {"Vzz_1e21_V_per_m2": 13.9, "asymmetry": 0.17, "Vzz_axis": "towards a neighbouring Se", "isotope": "17O", "quadrupole_coupling_size_MHz": 8.62, "highest_NQR_line_MHz": 2.57}, "O2": {"Vzz_1e21_V_per_m2": 13.8, "asymmetry": 0.16, "Vzz_axis": "towards a neighbouring Se", "isotope": "17O", "quadrupole_coupling_size_MHz": 8.56, "highest_NQR_line_MHz": 2.55}, "O3": {"Vzz_1e21_V_per_m2": 13.6, "asymmetry": 0.26, "Vzz_axis": "towards a neighbouring Se", "isotope": "17O", "quadrupole_coupling_size_MHz": 8.41, "highest_NQR_line_MHz": 2.49}, "F": {"Vzz_1e21_V_per_m2": -3.46, "asymmetry": 0.0}}}, "ground_state": {"method": "r²SCAN", "program": "our DFT code", "energy_above_hull_meV_per_atom": 0, "magnetic_order_without_4f_moments": "none"}, "notes_on_the_results": {"notes": ["In 10²¹ V/m², Vzz comes out as −8.72 (asymmetry 0.60) at Ho. That isn't given as a value, since the 4f electrons are frozen as a round shell, which leaves out their own gradient.", "By Löwdin's projections, O1's p orbital along the axis of Vzz holds 1.39 electrons, and the two across it 1.78 each on average; O2's p orbital along the axis of Vzz holds 1.40 electrons, and the two across it 1.78 each on average; O3's p orbital along the axis of Vzz holds 1.40 electrons, and the two across it 1.78 each on average. These counts move charge from anions to cations, so they compare only between sites with like neighbours, and to about 0.03 electron. In our tests such counts followed large changes of a gradient, but not always those of about 10%."]}, "run_times": {"this_property": ["Our DFT code, r²SCAN single point with electric field gradients (40 atoms, 96 k-points): 41 s on 16 vCPUs (Intel Xeon).", "Our DFT code, r²SCAN single point (40 atoms, 96 k-points): 76 s on 16 vCPUs (Intel Xeon).", "Together these used 31 vCPU-minutes."]}}